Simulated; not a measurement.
{"series": "recombinative desorption, as the site's atoms change (reaction: Br* + H* → HBr(g); crystal: Si; face: (001)-2×1; cover of the other sites: H; site: facing atoms of two dimer rows)", "what_changes": "the site's atoms", "about": "These values are gathered from the members' own records, and the series may have further members that aren't given here. A pair of members is compared in the methods that have both. The methods disagree on it if two put it in opposite orders, each by more than any stated margin, and it's otherwise too close to tell if one is within that margin. Signs are counted likewise. A percentage is null where the mean size is within the margin. Agreement between methods doesn't show that they're right.", "quantities": [{"quantity": "the largest rise on the whole way from the reactants to the products, any desorption included, in eV", "methods_and_checks": ["Plane-wave PAW DFT on slabs in VASP 6.6.1, with no zero-point terms. A learned potential proposed the structures, r²SCAN+rVV10 converged them, and any other method is a single point on those. This sort of step missed our check against measurements. Against 6 measured barriers to the desorption of H₂ from Si, Ge and diamond, and of HCl and HBr from Ge, with zero-point terms added and the lowest of our mechanisms for each, r²SCAN+rVV10 was off by 0.33 eV on average (15% of their mean size), and too high in 4. On the same structures the error was 0.34 eV (15%) in HSE06-D3(BJ), 0.43 eV (19%) in rev-vdW-DF2, 0.49 eV (21%) in RPBE. Of 8 differences over 0.3 eV between those cases, r²SCAN+rVV10 had the right sign in 8, and was off by 0.63 eV (39%) on average. Most of the references rest on desorption peaks with an assumed prefactor, and are uncertain by about 15%. The largest misses, on diamond, are each for one mechanism. These checks, and any counts of repeated searches, are from calculations in our DFT code, another code. On our DFT code's structures for 81 cases, VASP's barriers and energies differed from that code's by a mean 0.016 eV in r²SCAN+rVV10 (1.4% of their mean size), by 0.009 eV or less in HSE06-D3(BJ) and RPBE (under 1%), and by 0.031 eV in rev-vdW-DF2 (3%). In the 38 quickest of 64 cases that were repeated whole, r²SCAN+rVV10's values differed by a median 0.013 eV (1%). But three of those searches ended with another path or site, and had values up to fourfold, or 1.5 eV, apart. RPBE has no dispersion term, so can put a state that dispersion binds, as it does a large adsorbed molecule, far too high. The methods' agreement is therefore also counted without it."], "members": [{"member": "at facing atoms of two dimer rows (Si–Br and Ge–H)", "note": "No saddle was found.", "r²SCAN+rVV10": 2.98, "HSE06-D3(BJ)": 3.04, "rev-vdW-DF2": 2.94, "RPBE": 2.51}, {"member": "at facing atoms of two dimer rows (Si–Br and Si–H)", "note": "No saddle was found.", "r²SCAN+rVV10": 3.28, "HSE06-D3(BJ)": 3.3, "rev-vdW-DF2": 3.26, "RPBE": 2.84}], "agreement": {"margin": 0.03, "all methods but RPBE": {"on_each_member's_sign": {"agree": 2, "disagree": 0}, "on_each_pair's_order": {"agree": 1, "disagree": 0}}, "all methods": {"on_each_member's_sign": {"agree": 2, "disagree": 0}, "on_each_pair's_order": {"agree": 1, "disagree": 0}}, "HSE06-D3(BJ) against r²SCAN+rVV10": {"on_each_member's_sign": {"agree": 2, "disagree": 0}, "on_each_pair's_order": {"agree": 1, "disagree": 0}, "mean_difference": 0.04, "mean_absolute_difference_as_percent_of_the_mean_size": 1.3, "mean_absolute_difference_in_changes_between_members_as_percent_of_their_mean_size": 13.3}, "rev-vdW-DF2 against r²SCAN+rVV10": {"on_each_member's_sign": {"agree": 2, "disagree": 0}, "on_each_pair's_order": {"agree": 1, "disagree": 0}, "mean_difference": -0.03, "mean_absolute_difference_as_percent_of_the_mean_size": 1.0, "mean_absolute_difference_in_changes_between_members_as_percent_of_their_mean_size": 6.7}, "RPBE against r²SCAN+rVV10": {"on_each_member's_sign": {"agree": 2, "disagree": 0}, "on_each_pair's_order": {"agree": 1, "disagree": 0}, "mean_difference": -0.455, "mean_absolute_difference_as_percent_of_the_mean_size": 14.5, "mean_absolute_difference_in_changes_between_members_as_percent_of_their_mean_size": 10.0}}}, {"quantity": "the reaction energy, in eV", "methods_and_checks": ["Plane-wave PAW DFT on slabs in VASP 6.6.1, with no zero-point terms. A learned potential proposed the structures, r²SCAN+rVV10 converged them, and any other method is a single point on those. This sort of step missed our check against measurements. Against 6 measured barriers to the desorption of H₂ from Si, Ge and diamond, and of HCl and HBr from Ge, with zero-point terms added and the lowest of our mechanisms for each, r²SCAN+rVV10 was off by 0.33 eV on average (15% of their mean size), and too high in 4. On the same structures the error was 0.34 eV (15%) in HSE06-D3(BJ), 0.43 eV (19%) in rev-vdW-DF2, 0.49 eV (21%) in RPBE. Of 8 differences over 0.3 eV between those cases, r²SCAN+rVV10 had the right sign in 8, and was off by 0.63 eV (39%) on average. Most of the references rest on desorption peaks with an assumed prefactor, and are uncertain by about 15%. The largest misses, on diamond, are each for one mechanism. These checks, and any counts of repeated searches, are from calculations in our DFT code, another code. On our DFT code's structures for 81 cases, VASP's barriers and energies differed from that code's by a mean 0.016 eV in r²SCAN+rVV10 (1.4% of their mean size), by 0.009 eV or less in HSE06-D3(BJ) and RPBE (under 1%), and by 0.031 eV in rev-vdW-DF2 (3%). In the 38 quickest of 64 cases that were repeated whole, r²SCAN+rVV10's values differed by a median 0.013 eV (1%). But three of those searches ended with another path or site, and had values up to fourfold, or 1.5 eV, apart. RPBE has no dispersion term, so can put a state that dispersion binds, as it does a large adsorbed molecule, far too high. The methods' agreement is therefore also counted without it."], "members": [{"member": "at facing atoms of two dimer rows (Si–Br and Ge–H)", "r²SCAN+rVV10": 2.98, "HSE06-D3(BJ)": 3.04, "rev-vdW-DF2": 2.94, "RPBE": 2.51}, {"member": "at facing atoms of two dimer rows (Si–Br and Si–H)", "r²SCAN+rVV10": 3.28, "HSE06-D3(BJ)": 3.3, "rev-vdW-DF2": 3.26, "RPBE": 2.84}], "agreement": {"margin": 0.03, "all methods but RPBE": {"on_each_member's_sign": {"agree": 2, "disagree": 0}, "on_each_pair's_order": {"agree": 1, "disagree": 0}}, "all methods": {"on_each_member's_sign": {"agree": 2, "disagree": 0}, "on_each_pair's_order": {"agree": 1, "disagree": 0}}, "HSE06-D3(BJ) against r²SCAN+rVV10": {"on_each_member's_sign": {"agree": 2, "disagree": 0}, "on_each_pair's_order": {"agree": 1, "disagree": 0}, "mean_difference": 0.04, "mean_absolute_difference_as_percent_of_the_mean_size": 1.3, "mean_absolute_difference_in_changes_between_members_as_percent_of_their_mean_size": 13.3}, "rev-vdW-DF2 against r²SCAN+rVV10": {"on_each_member's_sign": {"agree": 2, "disagree": 0}, "on_each_pair's_order": {"agree": 1, "disagree": 0}, "mean_difference": -0.03, "mean_absolute_difference_as_percent_of_the_mean_size": 1.0, "mean_absolute_difference_in_changes_between_members_as_percent_of_their_mean_size": 6.7}, "RPBE against r²SCAN+rVV10": {"on_each_member's_sign": {"agree": 2, "disagree": 0}, "on_each_pair's_order": {"agree": 1, "disagree": 0}, "mean_difference": -0.455, "mean_absolute_difference_as_percent_of_the_mean_size": 14.5, "mean_absolute_difference_in_changes_between_members_as_percent_of_their_mean_size": 10.0}}}]}